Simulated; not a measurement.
{"formula": "Rb2Cu2TiS4", "space_group": "P4_2/mcm", "property": "relaxed structure and ground state", "method": {"name": "PBEsol", "program": "VASP 6.6.1", "in_general": "The crystal is relaxed with density functional theory in VASP, a plane-wave PAW code, using PBEsol, a GGA functional, with spin. DFT starts from a learned potential's guess (PET-MAD or PET-OMat) where that lies near the starting structure, and from the starting structure too where the guess goes far. A few collinear magnetic orders are tried wherever a moment survives, and the relaxation keeps the starting symmetry unless such an order lowers it. All this is at 0 K, for perfectly ordered crystals, without zero-point energy, spin–orbit coupling, a Hubbard U or long-range dispersion forces. VASP gives the energies, forces and stresses, and our own optimiser moves the atoms and the cell, with the stress corrected for the finite cutoff."}, "values": {"volume_Å3_per_atom": 22.2, "density_g_per_cm3": 3.94, "formation_energy_eV_per_atom": -1.088, "band_gap_eV": 1.6, "least_direct_gap_eV": 1.83, "magnetic_order": "none"}, "structure": {"cell": {"a": 5.523, "c": 13.099}, "sites": [["Rb", "4i", 0.2602, 0.2602, 0], ["Cu", "4e", 0, 0.5, 0.25], ["Ti", "2b", 0, 0, 0.25], ["S", "8o", 0.241, 0.241, 0.3464]], "relaxed_in": "PBEsol", "starting_structure": "a measured one from the Crystallography Open Database", "before_relaxation": {"space_group": "P4_2/mcm", "cell": {"a": 5.605, "c": 13.154}, "sites": [["Rb", "4i", 0.2631, 0.2631, 0], ["Cu", "4e", 0, 0.5, 0.25], ["Ti", "2b", 0, 0, 0.25], ["S", "8o", 0.2368, 0.2368, 0.348]]}}, "measured": ["Measured at 153 K: a = 5.605 Å and c = 13.154 Å (Huang and Ibers, Inorganic Chemistry, 2001; COD 4319681). The relaxed volume is 3.3% smaller. In the measured cell, the relaxed fractional coordinates put every atom within 0.04 Å of its measured place."], "notes_on_the_results": {"notes": ["Relaxed Rb₂Cu₂TiS₄: space group P4_2/mcm, 18 atoms in the primitive cell, 22.20 Å³ per atom, 3.94 g/cm³", "Neighbours: Rb has 8 S (4 at 3.41 and 4 at 3.42 Å) [RbS₈ cube]. Cu has 4 S at 2.33 Å and 2 Ti at 2.76 Å [CuS₄ tetrahedron, angles 104 to 114°]. Ti has 4 S at 2.27 Å and 4 Cu at 2.76 Å [TiS₄ tetrahedron]. S has 1 Ti at 2.27 Å, 2 Cu at 2.33 Å and 4 Rb (2 at 3.41 and 2 at 3.42 Å). The shortest Rb–Rb distance is 3.75 Å, Rb–Cu 3.81 Å, Rb–Ti 3.85 Å and Cu–Cu 3.91 Å.", "Formation energy: −1.088 eV per atom, from bcc Rb (space group Im-3m), fcc Cu (space group Fm-3m), ω-Ti (space group P6/mmm; PBEsol puts this form 14 meV per atom lower than hcp Ti) and orthorhombic S₈ (space group Fddd).", "Magnetism: no moments survive from a start with parallel spins.", "Band gap (PBEsol): 1.60 eV, indirect, from M to Γ. The least direct gap is 1.83 eV, at Γ."]}, "run_times": {"this_calculation": ["VASP, PBEsol single point, 2 runs (18 atoms): 68 s (64 k-points) and 70 s (16 k-points, spin-polarised, light settings) on 32 vCPUs (AMD EPYC).", "The learned potential PET-OMat, finite-difference Hessian to precondition DFT's relaxation (18 atoms): 8 s on 4 vCPUs (Intel Xeon).", "VASP, PBEsol relaxation (18 atoms, 16 k-points, 3 steps): 2.5 min on 32 vCPUs (AMD EPYC).", "VASP, PBEsol single point with band energies (18 atoms, 32 k-points, bands at 40 k-points): 2.9 min on 32 vCPUs (AMD EPYC).", "Together these used 4.1 vCPU-hours."]}}